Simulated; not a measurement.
{"formula": "Fe7CoN2", "space_group": "Fm-3m", "property": "electric field gradients and quadrupole couplings", "method": {"name": "r²SCAN", "program": "dft", "known_error": "In our tests on 74 crystals, none a known magnet or with a U, 83 quadrupole couplings lay typically 10% from the measured ones, but small ones can be far off, and in four salts with nearly degenerate d orbitals Fe's Mössbauer splittings were mostly 1.6 to 3 times too large."}, "notes": ["The gradients are for atoms at rest. Vzz is the tensor's principal value of largest size. A site's number counts its element's sites in the structure's order.", "The gradients are those of the magnetic state, whose order, uneven filling of the orbitals or slight distortion can give a site a gradient or an asymmetry that the structure's symmetry forbids. Where it makes a site's atoms differ, the largest is given.", "The remaining notes are on the crystal's structure and ground state.", "r²SCAN can give a metal moments that are too large, or that the real one lacks, and can choose the wrong order."], "structure": {"cell": {"a": 7.565}, "sites": [["Fe", "4a", 0, 0, 0], ["Fe", "24d", 0, 0.25, 0.25], ["Co", "4b", 0.5, 0.5, 0.5], ["N", "8c", 0.25, 0.25, 0.25]], "relaxed_in": "r²SCAN", "starting_structure": "a calculated one, made by putting other elements into a structure from the Materials Project or the Crystallography Open Database and relaxing it with the learned potential PET-OMat"}, "values": {"sites": {"Fe1": {"Vzz_1e21_V_per_m2": 0.0}, "Fe2": {"Vzz_1e21_V_per_m2": -5.15, "asymmetry": 0.25, "Vzz_axis": "along ⟨100⟩ (towards a neighbouring N)"}, "Co": {"Vzz_1e21_V_per_m2": 0.0}, "N": {"Vzz_1e21_V_per_m2": 0.0}}}, "ground_state": {"method": "r²SCAN", "program": "dft", "energy_above_hull_meV_per_atom": 74, "magnetic_order": "ferromagnetic"}, "notes_on_the_results": {"notes": ["By Löwdin's projections, Fe2's d orbitals hold 6.68 electrons, and dxy + dx²−y² − (dxz + dyz)/2 − dz² is +0.21, with z along the axis of Vzz. These counts move charge from anions to cations, so they compare only between sites with like neighbours, and to about 0.03 electron. A positive imbalance makes Vzz more positive, but uneven p orbitals, which aren't counted, often outweigh it."]}, "run_times": {"this_property": ["r²SCAN single point with electric field gradients (10 atoms, 15×15×15 k-mesh, spin-polarised): 44 s on 16 vCPUs (AMD EPYC).", "r²SCAN single point with electric field gradients (10 atoms, 12×12×12 k-mesh, spin-polarised): 64 s on 4 vCPUs (AMD EPYC).", "r²SCAN single point (10 atoms, 9×9×9 k-mesh, spin-polarised): 44 s on 4 vCPUs (AMD EPYC).", "Together these used 19 vCPU-minutes."]}}